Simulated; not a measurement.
{"formula": "C12H14O16Zn3", "space_group": "P-1", "property": "Seebeck coefficient against doping and temperature", "of": {"carriers": "electrons"}, "method": {"name": "Boltzmann equation at a constant relaxation time, on HSE06's bands with spin–orbit coupling, as our own script fitted them to its levels and r²SCAN's", "program": "The DFT code and BoltzTraP2 26.3.1", "known_error": "In our only tests with gaps over 1 eV in r²SCAN, on three oxides and TiCoSb, whose gaps reach 2.2 eV, it fell short of all 14 measured coefficients, typically by a third. Our checks add no k-points between the lines that a note describes, so a value can occasionally be off by several times what they show, above all where many bands cross near an edge, as in a supercell."}, "notes": ["Each mass is that of one parabolic band with as many electrons and the same conductivity or Seebeck coefficient.", "The values without an axis are for grains of all orientations side by side. In so low a symmetry the axes are the conductivity's principal ones, which are found anew at each doping and temperature.", "While one sign of carrier conducts, the coefficient depends on how the relaxation time changes with energy, and not on its length. The second set of values has scattering in proportion to the density of states, which in doped crystals missed measurements by more, nearly always falling short, and sometimes had the wrong sign.", "Doping only moves the Fermi level in the static crystal's bands, which is crude at 10²¹ per cm³. Phonon drag and polarons are left out, and whether the crystal can be so doped or so heated isn't calculated.", "The remaining notes are on the crystal's structure and ground state.", "The gap in r²SCAN+rVV10 is typically 20 to 30% too narrow, by our tests."], "caution": "Some of these results are doubtful; see the notes after them.", "structure": {"cell": {"a": 6.369, "b": 6.989, "c": 9.673, "alpha": 84.36, "beta": 77.54, "gamma": 79.83}, "sites": [["Zn", "1a", 0, 0, 0], ["Zn", "2i", 0.4464, 0.7684, 0.3392], ["H", "2i", 0.0639, 0.4574, 0.7357], ["H", "2i", 0.1169, 0.408, 0.3618], ["H", "2i", 0.2093, 0.5092, 0.056], ["H", "2i", 0.2124, 0.7672, 0.8141], ["H", "2i", 0.2748, 0.0504, 0.6134], ["H", "2i", 0.3338, 0.1841, 0.4793], ["H", "2i", 0.4071, 0.3389, 0.1186], ["C", "2i", 0.0076, 0.6058, 0.6964], ["C", "2i", 0.0832, 0.2657, 0.1785], ["C", "2i", 0.1734, 0.0573, 0.2294], ["C", "2i", 0.1972, 0.6792, 0.5956], ["C", "2i", 0.2617, 0.353, 0.073], ["C", "2i", 0.3304, 0.2684, 0.9289], ["O", "2i", 0.0898, 0.7441, 0.8939], ["O", "2i", 0.133, 0.9148, 0.177], ["O", "2i", 0.2516, 0.6178, 0.4719], ["O", "2i", 0.2839, 0.1089, 0.9049], ["O", "2i", 0.2951, 0.7971, 0.6381], ["O", "2i", 0.2917, 0.0408, 0.3215], ["O", "2i", 0.3022, 0.1833, 0.5825], ["O", "2i", 0.4416, 0.3691, 0.8333]], "relaxed_in": "r²SCAN+rVV10", "starting_structure": "a measured one from the Crystallography Open Database"}, "values": {"net_doping_per_cm3": [1e+18, 1e+19, 1e+20, 1e+21], "seebeck_coefficient_microvolt_per_K": {"300 K": [-737, -539, -340, -140], "600 K": [-779, -580, -382, -181], "900 K": [-804, -606, -407, -207]}, "seebeck_coefficient_with_scattering_by_density_of_states_microvolt_per_K": {"300 K": [-720, -522, -326, -147], "600 K": [-781, -582, -384, -185], "900 K": [-806, -608, -409, -209]}, "seebeck_coefficient_by_axis_microvolt_per_K": {"best conducting": {"300 K": [-743, -545, -346, -145], "600 K": [-776, -578, -379, -175], "900 K": [-795, -596, -398, -195]}, "second": {"300 K": [-732, -533, -335, -135], "600 K": [-782, -583, -385, -186], "900 K": [-814, -616, -417, -219]}, "third": {"300 K": [-729, -531, -333, -134], "600 K": [-783, -584, -386, -188], "900 K": [-813, -614, -416, -217]}}, "conductivity_over_relaxation_time_1e18_per_ohm_m_s": {"300 K": [0.0051, 0.051, 0.5, 4.4], "600 K": [0.0035, 0.035, 0.34, 3.1], "900 K": [0.0027, 0.027, 0.26, 2.4]}, "conductivity_over_relaxation_time_by_axis_1e18_per_ohm_m_s": {"best conducting": {"300 K": [0.008, 0.08, 0.79, 7.1], "600 K": [0.0055, 0.055, 0.55, 5.0], "900 K": [0.0041, 0.041, 0.41, 3.7]}, "second": {"300 K": [0.0047, 0.047, 0.46, 3.9], "600 K": [0.0032, 0.032, 0.31, 2.8], "900 K": [0.0025, 0.025, 0.25, 2.3]}, "third": {"300 K": [0.0026, 0.026, 0.26, 2.2], "600 K": [0.0018, 0.018, 0.17, 1.6], "900 K": [0.0014, 0.014, 0.14, 1.3]}}, "fermi_level_above_the_conduction_band_bottom_eV": {"300 K": [-0.17, -0.11, -0.05, 0.02], "600 K": [-0.39, -0.27, -0.15, -0.02], "900 K": [-0.61, -0.44, -0.26, -0.07]}, "conductivity_mass_in_electron_masses": {"300 K": [5.5, 5.5, 5.6, 6.4], "600 K": [8.1, 8.1, 8.2, 9.0], "900 K": [11, 11, 11, 12]}, "seebeck_mass_in_electron_masses": {"300 K": [6.6, 6.6, 6.5, 5.5], "600 K": [4.6, 4.6, 4.5, 4.0], "900 K": [3.7, 3.7, 3.7, 3.4]}, "highest_power_factor_over_relaxation_time_1e10_W_per_m_K2_s": {"300 K": 9.6, "600 K": 10, "900 K": 10}, "doping_at_that_power_factor_per_cm3": {"300 K": 6e+20, "600 K": 9e+20, "900 K": 1e+21}, "seebeck_coefficient_at_that_power_factor_microvolt_per_K": {"300 K": -191, "600 K": -194, "900 K": -207}, "gap_of_these_bands_eV": 6.52}, "ground_state": {"method": "r²SCAN+rVV10", "program": "dft", "energy_above_hull_meV_per_atom": 123, "magnetic_order": "none"}, "notes_on_the_results": {"notes": ["The electrons are so heavy that they may hop rather than move in bands, which the calculation assumes.", "The bands are r²SCAN's, corrected by a fit to HSE06's own levels at 37 k-points. Near the edges the fit misses a point that is left out of it by about 7 meV, on average.", "The bands have a gap of 6.52 eV, against a gap of 5.10 eV in r²SCAN with spin–orbit coupling.", "Within 0.3 eV of their bottom, the conduction bands have minima at a point near k = (0.18, −0.05, 0.21) (2 valleys), at the zone-boundary point k = (0.5, 0.5, 0) (one valley, 0.01 eV higher), at the zone-boundary point k = (0.5, 0.5, 0.5) (one valley, 0.07 eV higher), at a point near k = (0.32, 0.43, 0.58) (2 valleys, 0.21 eV higher) and further off at other points. Here k is in the reciprocal axes of the conventional cell. Valleys with a barrier of under 15 meV between them count as one. Where two bands cross, the interpolation can make the crossing look like a valley.", "The sums count the calculated bands' states within 1.2 eV of the band edges, with BoltzTraP2's limit on the Fermi function's argument (fd._FD_XMAX) set to 60. For the second set, our script finds the mean squared velocity at each energy in bins of 0.005 meV, on up to eight randomly shifted k-meshes.", "BoltzTraP2 interpolated the bands from 573 k-points that symmetry leaves distinct, and misses further points near the edges by about 1 meV. The crystal's lattice planes lie up to 9.4 Å apart, so each k-point near a band edge was put on a line of 12 across the zone, at right angles to those planes. As a check, the sums were repeated with lines of half as many, and with a Fourier series that is smoother from one line to the next, each time with other random shifts. That changes the given tables of Seebeck coefficients and conductivities by 2% or less, with a coefficient's size taken as at least 86 μV/K and at most 500.", "The highest power factor is sought among the dopings of 10¹⁷ to 10²¹ per cm³ that give the coefficient the carriers' own sign, and leave the Fermi level within 0.5 eV of the gap. At 900 K it is still rising at one of those limits.", "The remaining notes are on the crystal's structure and ground state.", "Its volume ends 6% smaller than in the measured structure from which it began. The calculation leaves out thermal and zero-point expansion."]}, "run_times": {"this_property": ["r²SCAN single point, 2 runs (45 atoms): 9 s (30 k-points) and 18 s (108 k-points) on 16 vCPUs (AMD EPYC).", "r²SCAN single point with band energies, 3 runs (45 atoms, 30 k-points): from 19 s (bands at 60 k-points) to 25 s (bands at 115 k-points) on 16 vCPUs (AMD EPYC), summing to 67 s.", "r²SCAN+SOC single point with band energies, 4 runs (45 atoms, 30 k-points): from 20 s (bands at 7 k-points) to 1.9 min (bands at 55 k-points) on 16 vCPUs, summing to 3.4 min.", "Gaussian-process model of a hybrid's correction to the bands, 3 runs: 1 to 3 s each on 4 vCPUs (Intel Xeon), summing to 5 s.", "HSE06+SOC single point with band energies, 4 runs (45 atoms, 12 k-points, light settings): from 1.9 min (bands at 6 k-points) to 2.7 min (bands at 9 k-points) on 32 vCPUs (Intel Xeon), summing to 9.2 min.", "r²SCAN+SOC single point with band energies, 6 runs (45 atoms, 30 k-points): from 73 s (bands at 75 k-points) to 5.5 min (bands at 74 k-points) on 16 vCPUs (Intel Xeon), summing to 19 min.", "BoltzTraP2, band interpolation and Boltzmann transport, 3 runs (45 atoms, 20 bands): from 16 s (288 irreducible k-points) to 21 s (573 irreducible k-points) on 4 vCPUs (AMD EPYC), summing to 54 s.", "BoltzTraP2, band interpolation and search for valleys (45 atoms, 20 bands, 134 irreducible k-points): 2 s on 4 vCPUs (AMD EPYC).", "Together these used 11 vCPU-hours."]}}